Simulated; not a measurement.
{"formula": "AgTe", "space_group": "Pnma", "property": "relaxed structure and ground state", "method": {"name": "MS2", "program": "VASP 6.6.1", "in_general": "The crystal is relaxed with density functional theory in VASP, a plane-wave PAW code, using MS2, a meta-GGA functional, with spin. DFT starts from a learned potential's guess (PET-MAD or PET-OMat) where that lies near the starting structure, and from the starting structure too where the guess goes far. A few collinear magnetic orders are tried wherever a moment survives, and the relaxation keeps the starting symmetry unless such an order lowers it. All this is at 0 K, for perfectly ordered crystals, without zero-point energy, spin–orbit coupling, a Hubbard U or long-range dispersion forces. VASP gives the energies, forces and stresses, and our own optimiser moves the atoms and the cell, with the stress corrected for the finite cutoff. In our tests, runs on one structure settled in states up to 0.17 eV per atom apart, and volumes were up to 8% too small.", "caveats": ["Spin–orbit coupling, which is left out, may narrow or close this gap. In our tests on 257 tellurides, pooled over methods from PBE and r²SCAN to hybrids and G₀W₀, it took 0.2 eV off the gap in the median, and up to 0.6."]}, "structure": {"cell": {"a": 19.833, "b": 8.823, "c": 4.539}, "sites": [["Ag", "4c", 0.0542, 0.25, 0.1786], ["Ag", "4c", 0.35, 0.25, 0.2498], ["Ag", "8d", 0.0669, 0.0183, 0.6369], ["Te", "4c", 0.2439, 0.25, 0.8352], ["Te", "4c", 0.4671, 0.25, 0.8246], ["Te", "8d", 0.1591, 0.0253, 0.1]], "relaxed_in": "MS2", "starting_structure": "a measured one from the Crystallography Open Database", "before_relaxation": {"space_group": "Pnma", "cell": {"a": 20.1, "b": 8.882, "c": 4.614}, "sites": [["Ag", "4c", 0.0513, 0.25, 0.1669], ["Ag", "4c", 0.3442, 0.25, 0.2433], ["Ag", "8d", 0.0656, 0.0201, 0.6499], ["Te", "4c", 0.2368, 0.25, 0.851], ["Te", "4c", 0.4664, 0.25, 0.8417], ["Te", "8d", 0.1578, 0.0228, 0.0999]]}}, "values": {"volume_Å3_per_atom": 24.82, "density_g_per_cm3": 7.88, "formation_energy_eV_per_atom": -0.037, "band_gap_eV": 0.27, "least_direct_gap_eV": 0.34, "magnetic_order": "none"}, "measured": ["Measured at an unlisted temperature: a = 20.100 Å, b = 8.882 Å and c = 4.614 Å (Bindi et al., American Mineralogist 89, 1043, 2004; COD 9003495). The relaxed volume is 3.6% smaller. In the measured cell, the relaxed fractional coordinates put every atom within 0.16 Å of its measured place."], "notes_on_the_results": {"notes": ["Relaxed AgTe: space group Pnma, 32 atoms in the primitive cell, 24.82 Å³ per atom, 7.88 g/cm³", "Neighbours: Ag1 has 4 Te (1 at 2.84, 1 at 2.86 and 2 at 2.90 Å) and 6 Ag (2 at 2.93, 2 at 3.21 and 2 at 3.47 Å). Ag2 has 6 Te (4 at 2.82 to 3.02 and 2 at 3.39 to 3.49 Å) and 2 Ag at 2.93 Å [2 more Te at 3.83 Å]. Ag3 has 4 Te at 2.79 to 3.05 Å and 5 Ag at 2.93 to 3.47 Å. Te1 has 2 Ag at 2.82 and 3.39 Å and 4 Te (2 at 2.86 and 2 at 3.28 Å). Te2 has 8 Ag (7 at 2.84 to 3.02 and 1 at 3.49 Å). Te3 has 4 Ag at 2.79 to 3.05 Å and 2 Te at 2.86 and 3.28 Å.", "Formation energy: −0.037 eV per atom, from fcc Ag (space group Fm-3m) and trigonal Te (space group P3_121).", "Magnetism: no moments survive from a start with parallel spins.", "Band gap (MS2): 0.27 eV, indirect, from a point near k = (0, 0, 0.11) to Γ. At their nearest, the two edges' k-points lie 0.15 Å⁻¹ apart. The least direct gap is 0.34 eV, at a point near k = (0, 0, 0.05). Spin–orbit coupling, which is left out, may narrow or close this gap. In our tests on 257 tellurides, pooled over methods from PBE and r²SCAN to hybrids and G₀W₀, it took 0.2 eV off the gap in the median, and up to 0.6. Here k is in the reciprocal axes of the conventional cell."]}, "run_times": {"this_calculation": ["The learned potential PET-MAD, first guess at the structure, which DFT may not use (32 atoms): 17 s on 4 vCPUs (Intel Xeon).", "VASP, MS2 single point, 3 runs (32 atoms): from 11 min (30 k-points) to 17 min (48 k-points) on 16 vCPUs (AMD EPYC), summing to 45 min.", "The learned potential PET-OMat, finite-difference Hessian to precondition DFT's relaxation (32 atoms): 10 s on 4 vCPUs (Intel Xeon).", "VASP, MS2 relaxation (32 atoms, 12 k-points, 6 steps): 29 min on 16 vCPUs (AMD EPYC).", "VASP, MS2 single point with band energies (32 atoms, 30 k-points, bands at 82 k-points): 66 min on 16 vCPUs (AMD EPYC).", "Together these used 37 vCPU-hours."]}}